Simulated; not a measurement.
{"formula": "V3Ni4Pt4", "space_group": "Immm", "property": "magnetic moments under pressure", "method": {"name": "r²SCAN, from cells of slightly less and more volume with the shape and atoms relaxed, at 0 K", "program": "dft", "known_error": "In our tests of r²SCAN on three strongly magnetic metals, the net moment's fall with pressure was within 12% of the measured one in two of them, but three times too small in YFe₂, and in 29 crystals whose d ln m/d ln V was 1 or more, another meta-GGA found no magnetic order in half, and typically differed by a factor of two in the rest."}, "notes": ["The values leave out spin–orbit coupling.", "The remaining notes are on the crystal's structure and ground state.", "r²SCAN can give a metal moments that are too large, or that the real one lacks, and can choose the wrong order."], "caution": "Some of these results are doubtful; see the notes after them.", "values": {"log_moment_slope_with_log_volume": 4.02, "hydrostatic_bulk_modulus_GPa": 245}, "structure": {"cell": {"a": 2.666, "b": 3.646, "c": 29.178}, "sites": [["V", "2a", 0, 0, 0], ["V", "4i", 0, 0, 0.3641], ["Ni", "4i", 0, 0, 0.0935], ["Ni", "4i", 0, 0, 0.2698], ["Pt", "4i", 0, 0, 0.1823], ["Pt", "4i", 0, 0, 0.4521]], "relaxed_in": "r²SCAN", "starting_structure": "a calculated one from the Alexandria database"}, "ground_state": {"method": "r²SCAN", "program": "dft", "energy_above_hull_meV_per_atom": 51, "magnetic_order": "ferromagnetic", "kind_of_order_is_decided_in_this_method": false}, "notes_on_the_results": {"notes": ["With 2% less and more volume (steps of 0.02 in ln V), and the shape and atoms relaxed, in the same magnetic order, the pressure changes by +5.14 and −4.66 GPa, which is a bulk modulus of 245 GPa. Each 1% of volume changes a by 0.32%, b by 0.33% and c by 0.35%.", "The integral of the spin density's size, which is 0.18 μB per atom, changes by −7.67% when squeezed and by +8.40% when stretched, so d ln m/d ln V is 4.02. The net moment changes by −0.101 and +0.102 μB per formula unit.", "Its elastic constants didn't settle whether the structure is mechanically stable, and these results are for it with its symmetry kept.", "The remaining notes are on the crystal's structure and ground state.", "The magnetic order is undecided, since the lowest states are too close to rank with confidence."]}, "run_times": {"this_property": ["r²SCAN relaxation in a fixed cell, 8 runs (11 atoms, 640 k-points, spin-polarised): from 47 s (2 steps) to 2.3 min (4 steps) on 16 vCPUs (Intel Xeon), summing to 13 min."]}}